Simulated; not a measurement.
{"formula": "CrSbSe", "space_group": "P2_13", "property": "magnetocrystalline anisotropy and orbital moments", "method": {"name": "r²SCAN with spin–orbit coupling, by second variation with a local stand-in for r²SCAN's exchange–correlation kernel in the spins' response", "program": "dft", "known_error": "We haven't tested its orbital moments against measurements."}, "notes": ["The crystal and its order are cubic, so to second order in the coupling no direction is favoured. The fourth-order constant that is left isn't calculated.", "Orbital moments are means over a site's atoms, within atomic spheres, in second variation, and positive where parallel to the atom's spin.", "The finest k-mesh has 54 points, with 147 empty bands and a smearing of 0.05 eV.", "The remaining notes are on the crystal's structure and ground state.", "r²SCAN can choose the wrong magnetic order, or give one to a crystal that really has none."], "caution": "The crystal's structure or ground state is in some doubt; see the notes after the results.", "values": {"anisotropy_constant_MJ_per_m3": null, "spin_magnetisation_T": 0.53, "orbital_moments_μB": {"spins along a": {"Cr": -0.006, "Sb": -0.002, "Se": 0.003}}}, "structure": {"cell": {"a": 6.403}, "sites": [["Cr", "4a", 0.2627, 0.2627, 0.2627], ["Sb", "4a", 0.6282, 0.6282, 0.6282], ["Se", "4a", 0.866, 0.866, 0.866]], "relaxed_in": "r²SCAN", "starting_structure": "a calculated one from the Alexandria database"}, "ground_state": {"method": "r²SCAN", "program": "dft", "energy_above_hull_meV_per_atom": 95, "magnetic_order": "ferromagnetic"}, "notes_on_the_results": {"notes": ["Spin–orbit coupling is added to the collinear state by second variation. In r²SCAN the spin moments within atomic spheres are Cr 3.03, Sb −0.15, Se −0.08 μB. Without spin–orbit coupling, and on a rough k-mesh, the gap is about 0.8 eV.", "The remaining notes are on the crystal's structure and ground state.", "Without a U, the gap in r²SCAN of a compound with moments on an open d shell can be several times too narrow."]}, "run_times": {"this_property": ["r²SCAN single point with force-theorem magnetic anisotropy (12 atoms, 54 k-points, spin-polarised): 2.1 min on 4 vCPUs (Intel Xeon)."]}}